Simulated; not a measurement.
{"title": "Co-reactant's ligand exchange, on α-cristobalite SiO₂(101) with 4.9 single silanols per nm²: first Hf(NEtMe)₄ binds at O–H and loses NEtMe as HNEtMe; and in this step H₂O replaces the grafted group's NEtMe with OH, releasing HNEtMe", "sort": "co-reactant's ligand exchange", "process": "Steps of this sort occur in a co-reactant's half-cycle of atomic layer deposition. These molecules and this surface are one of many combinations that were calculated for comparison, and need not be a working process.", "equation": "O–Hf(NEtMe)₃* + H₂O → O–Hf(NEtMe)₂(OH)* + HNEtMe", "notation": "A star marks what is bound to the surface. The atoms before a grafted atom count the surface's hydrogens that its ligands have taken, and it may be bonded to more. NEtMe is ethylmethylamido.", "surface": "α-cristobalite SiO₂(101) with 4.9 single silanols per nm², carrying the product of O–H* + Hf(NEtMe)₄ → O–Hf(NEtMe)₃* + HNEtMe. Its Hf atom is bonded to one O and one OH of the face's own", "molecules": ["Hf(NEtMe)₄, tetrakis(ethylmethylamido)hafnium (TEMAH)", "H₂O, water", "HNEtMe, ethylmethylamine"], "series": [{"series": "on several surfaces: first Hf(NEtMe)₄ binds at X–H and loses NEtMe as HNEtMe; and in this step H₂O replaces the grafted group's NEtMe with OH, releasing HNEtMe", "what_changes": "the surface", "here": "α-cristobalite SiO₂(101) with 4.9 single silanols per nm²"}, {"series": "on α-cristobalite SiO₂(101) with 4.9 single silanols per nm²: first M(NEtMe)₄ binds at O–H and loses NEtMe as HNEtMe; and in this step H₂O replaces the grafted group's NEtMe with OH, releasing HNEtMe", "what_changes": "the central atom M", "here": "Hf"}, {"series": "on α-cristobalite SiO₂(101) with 4.9 single silanols per nm²: first HfL₄ binds at O–H and loses L as HL; and in this step H₂O replaces the grafted group's L with OH, releasing HL", "what_changes": "the ligand L", "here": "NEtMe"}, {"series": "on α-cristobalite SiO₂(101) with 4.9 single silanols per nm²: first Hf(NEtMe)₄ binds at O–H and loses NEtMe as HNEtMe; and in this step HY replaces the grafted group's NEtMe with Y, releasing HNEtMe", "what_changes": "the molecule HY", "here": "H₂O"}, {"series": "on α-cristobalite SiO₂(101) with 4.9 single silanols per nm²: first Hf(NEtMe)₄ binds at O–H and loses NEtMe as HNEtMe; and in this step H₂O replaces the grafted group's NEtMe with OH, releasing HNEtMe, with or without a helper, whose own adsorption counts in energies from the gas", "what_changes": "the helping molecule", "here": "none"}, {"series": "on α-cristobalite SiO₂(101) with 4.9 single silanols per nm²: H₂O replaces one NEtMe of grafted Hf(NEtMe)₄ after another", "what_changes": "the number of ligands already replaced", "here": 0}], "method": {"slab": "The slab was cut from the bulk crystal, with two sheets of tetrahedra. Its lowest layers are held at the bulk's places, and their cut bonds are capped with H. Its top was annealed with the learned potential PET-MAD-S 1.6, and r²SCAN+rVV10 then chose among several forms. The cell has r²SCAN+rVV10's own lattice constants. For this record DFT relaxed all but the 40 held atoms of the slab's 148 (HfSi₃₂C₉H₃₉N₃O₆₄), in a periodic cell of 12.86 by 12.86 Å at 99° (1.63 nm²) that is 27.5 Å high.", "dft": "Plane-wave PAW DFT in our DFT code, with a cutoff of 540 eV (around which the plane waves fade out), the Γ point alone, Gaussian smearing of 0.01 eV and a dipole correction. Each gas is one molecule in a box, at the same cutoff. Structures were converged on r²SCAN+rVV10's own forces, to 0.03 eV/Å unless a doubt says otherwise, by our optimiser, in which a learned potential only chooses the next point. Each energy is then a single point with a search for lower electronic states, magnetic ones included. The values in HSE06-D3(BJ), rev-vdW-DF2, RPBE and ωB97M-V are such single points on r²SCAN+rVV10's structures, and not those methods' own minima or saddles. RPBE has no dispersion term, so can put a state that dispersion binds, as it does a large adsorbed molecule, far too high.", "search": "Paths were searched with the potential PET-MAD (PET-MAD-S 1.6, learned from r²SCAN without spin), with D3(BJ) added. From 9 choices of reacting atoms it relaxed 418 poses with the bonds half made, tried to climb from 52 of them to saddles, and drove the bonds from 30 other starts, and found 50 paths, repeats included. The choices were of these sorts: at the grafted Hf, with the molecule's hydrogen going straight to the NEtMe; at the grafted Hf, with the molecule's proton passed on by an OH bonded to one Si; at the grafted Hf, with the molecule's proton passed on by an OH bonded to one Hf and one Si. A second learned potential made 178 further searches for saddles and relaxed 200 poses of the adsorbed gas. 3 of the lowest paths were then tried in DFT. A path, or another reaction altogether, may exist.", "zero_point_terms": "They are harmonic, from the vibrations of 20 atoms at and around the reacting bonds, with all the others held. Each is for r²SCAN+rVV10's own states, and needn't suit a method whose value is between others. None is given for a value whose free molecule isn't wholly among those atoms.", "warnings": "The optimiser's points go through the program's interface for dynamics, which can warn of a trajectory's energy whenever the search jumps to an unrelated structure. A real change of electronic state at a given structure shows against its single point, and is then listed as a doubt."}, "known_errors": ["This sort of step missed our check against measurements. Against 4 measured apparent activation energies, of silanes with silica's OH and of water with Al–CH₃, with zero-point terms added, r²SCAN+rVV10 was off by 0.27 eV on average (31% of their mean size), and too low in 2. On the same structures the error was 0.26 eV (30%) in HSE06-D3(BJ), 0.28 eV (33%) in rev-vdW-DF2, 0.48 eV (56%) in RPBE. Of 5 differences over 0.3 eV between those cases, r²SCAN+rVV10 had the right sign in 3, and was off by 0.45 eV (55%) on average. One reference was measured in supercritical CO₂, and one is our slope through two measured rates. No barrier of a metal precursor, or on a nitride, was checked. As a rough test of energies, one molecule's ligand exchanges in r²SCAN+rVV10 released this share of a whole cycle's measured heat, which includes the film's condensation: 72% for Al₂O₃.", "In 97 random steps of this kind, searched with one potential, a second search with twice the tries found a path more than 0.1 eV lower, or one with no barrier, in 16, where barriers averaged 0.9 eV. Three slower ones hadn't ended, and neither search can find a mechanism that wasn't among its routes.", "On our structures, mostly of non-metals, VASP's single points repeated 133 of r²SCAN+rVV10's barriers to 0.008 eV on average (1% of their mean size), and 159 reaction energies to 0.012 eV (1%). A finer k-mesh moved such values by under 0.01 eV on average (under 1%), and by 0.17 eV at most.", "Energies are electronic ones, extrapolated to no smearing, with no zero-point, thermal or entropy terms and no spin–orbit coupling. They hold for this slab and coverage, and the slab's size wasn't varied for this case."], "doubts": ["Some of these results are doubtful; see the notes after them."], "reacting_bonds": {"where_the_product's_search_began": "at the grafted Hf, with the molecule's proton passed on by an OH bonded to one Si", "bonds_to_form": ["Hf112–O149", "H150–O105", "H109–N115"], "bonds_to_break": ["O149–H150", "O105–H109"], "bonds_free_to_break_or_stay": ["Hf112–N115"]}, "outcome": "No path for this step was found, so the barrier is unknown. One search ended thus: “The search hadn't ended after 540 DFT calculations.” The product is the lowest that a separate search with the potential found, relaxed by DFT.", "values": [{"quantity": "barrier", "definition": "No path was found.", "eV": null}, {"quantity": "adsorption energy", "definition": "The energy of the adsorbed complex less that of the reactants apart. It's negative where the gas binds, before it reacts. Only places near the reacting sites were searched.", "eV": {"r²SCAN+rVV10": -0.79, "HSE06-D3(BJ)": -0.74, "rev-vdW-DF2": -0.72, "RPBE": -0.26, "ωB97M-V": -0.73}, "agreement": "The slab's 4 methods with dispersion agree on the sign, and span 0.07 eV, or 9% of r²SCAN+rVV10's value. RPBE, without dispersion, has the same sign as r²SCAN+rVV10.", "zero_point_term_to_add_eV": {"r²SCAN+rVV10": 0.13}}, {"quantity": "reaction energy", "definition": "The energy of the products apart less that of the reactants apart. It's negative where the step releases energy.", "eV": {"r²SCAN+rVV10": -0.62, "HSE06-D3(BJ)": -0.59, "rev-vdW-DF2": -0.6, "RPBE": -1.2, "ωB97M-V": -0.58}, "agreement": "The slab's 4 methods with dispersion agree on the sign, and span 0.04 eV, or 6% of r²SCAN+rVV10's value. RPBE, without dispersion, has the same sign as r²SCAN+rVV10."}], "states": {"about": "All of these are r²SCAN+rVV10's, unless a key names another method. An atom's number is its place in the cell, and a bonded neighbour is any atom within about 1.3 times the sum of the covalent radii, which at a saddle can be a mere contact. Energies count from the surface before the step, with any arriving gas far away. Stiff vibrations are the harmonic ones above 1300 cm⁻¹, of the atoms around the reacting bonds alone. A slab's gap and edges are those of the whole thin slab at its k-points, surface states and underside included, so they aren't the material's own. Where a molecule has no bound empty level, its LUMO is a state of its box. The dipole is the whole cell's, and is positive where its positive end is on top.", "in_order": [{"state": "the surface before the step", "is": "a minimum", "lengths_Å": {"H109–N115": 1.73, "O105–H109": 1.02, "Hf112–N115": 2.11}, "bonded_neighbours_Å": {"O105": "H109 1.02, Si82 1.61", "H109": "O105 1.02", "Hf112": "O98 1.99, O104 2.53, N127 2.03, N139 2.04, N115 2.11", "N115": "C116 1.46, C114 1.48, Hf112 2.11"}, "bader_charges_e": {"O105": -1.52, "H109": 0.62, "Hf112": 2.52, "N115": -1.26}, "gap_eV": {"r²SCAN+rVV10": 3.57, "HSE06-D3(BJ)": 4.36}, "band_edges_from_the_vacuum_eV": {"r²SCAN+rVV10": {"highest_filled": -4.76, "lowest_empty": -1.2}, "HSE06-D3(BJ)": {"highest_filled": -5.38, "lowest_empty": -1.02}}, "dipole_e_Å": 0.29}, {"state": "the arriving gas", "is": "a molecule of H₂O", "lengths_Å": {"O149–H150": 0.96}, "stiff_vibrations_per_cm": [1642, 3811, 3913], "bonded_neighbours_Å": {"O149": "H150 0.96, H151 0.96", "H150": "O149 0.96"}, "bader_charges_e": {"O149": -1.13, "H150": 0.57}, "homo_lumo_gap_eV": {"r²SCAN+rVV10": 7.22, "HSE06-D3(BJ)": 7.97}}, {"state": "the adsorbed complex", "is": "a minimum off the path, the lowest that was found with the gas whole, which may lie at another site", "energy_eV": -0.79, "lengths_Å": {"O149–H150": 0.96, "O149–H101": 1.76, "O149–H108": 1.77}, "bonded_neighbours_Å": {"H101": "O97 0.97", "H108": "O104 0.98", "O149": "H150 0.96, H151 0.98", "H150": "O149 0.96"}, "bader_charges_e": {"H101": 0.65, "H108": 0.66, "O149": -1.22, "H150": 0.59, "sum over the atoms from the gas": 0.02}, "gap_eV": {"r²SCAN+rVV10": 3.58, "HSE06-D3(BJ)": 4.3}, "dipole_e_Å": 0.46}, {"state": "the surface after the step", "is": "a minimum", "lengths_Å": {"Hf112–O149": 2.01, "H150–O105": 1.0, "O149–H150": 1.66}, "stiff_vibrations_per_cm": [3107, 3758, 3850], "bonded_neighbours_Å": {"O105": "H150 1.00, Si82 1.61", "Hf112": "O98 1.98, O149 2.01, O104 2.56, N127 2.01, N139 2.03", "O149": "H151 0.96, Hf112 2.01", "H150": "O105 1.00"}, "bader_charges_e": {"O105": -1.51, "Hf112": 2.56, "O149": -1.26, "H150": 0.66}, "gap_eV": {"r²SCAN+rVV10": 3.63, "HSE06-D3(BJ)": 4.44}, "band_edges_from_the_vacuum_eV": {"r²SCAN+rVV10": {"highest_filled": -5.01, "lowest_empty": -1.37}, "HSE06-D3(BJ)": {"highest_filled": -5.64, "lowest_empty": -1.19}}, "dipole_e_Å": 0.16}, {"state": "the leaving gas", "is": "a molecule of C₃H₉N", "lengths_Å": {"H109–N115": 1.01}, "bonded_neighbours_Å": {"H109": "N115 1.01", "N115": "H109 1.01, C116 1.45, C114 1.45"}, "bader_charges_e": {"H109": 0.33, "N115": -1.03}, "homo_lumo_gap_eV": {"r²SCAN+rVV10": 5.15, "HSE06-D3(BJ)": 5.6}}]}, "structures": {"about": "Positions in Å of the reacting groups and the atoms that hold them, with the vacuum along +z. The slab is periodic in its plane, so two bonded atoms may be printed a cell apart. The minima and saddles are r²SCAN+rVV10's.", "the surface before the step": "Si82 3.34 2.77 12.81; O98 3.63 -1.40 13.78; O104 6.66 -1.00 14.20; O105 3.03 2.13 14.25; H109 3.74 1.75 14.87; Hf112 4.49 -0.93 15.51; C113 3.71 2.57 17.42; C114 4.76 1.49 17.27; N115 4.99 1.09 15.86; C116 6.06 1.90 15.29; H117 2.74 2.21 17.09; H118 3.96 3.45 16.83; H119 3.62 2.88 18.47; H120 5.72 1.82 17.70; H121 4.45 0.62 17.86; H122 5.90 2.97 15.49; H123 6.11 1.79 14.21; H124 7.05 1.63 15.70; N127 2.79 -0.98 16.61; N139 5.60 -2.24 16.59", "the surface after the step": "Si82 3.34 2.82 12.80; O98 3.59 -1.52 13.85; O104 6.70 -1.02 14.19; O105 3.00 2.20 14.24; Hf112 4.51 -1.05 15.53; N127 2.90 -1.06 16.73; N139 5.69 -2.36 16.54; O149 4.92 0.92 15.54; H150 3.73 1.78 14.78; H151 5.75 1.29 15.25"}, "notes_on_the_results": {"doubts": ["One of the potential's lowest adsorbed complexes reacted as DFT relaxed it, by this step or another, so there may be a way with no barrier, or a deeper well before the saddle."]}, "run_times": ["search for the lowest product with the learned potential PET-MAD and D3(BJ), 2 runs (151 to 161 atoms): 819 to 1,077 s each on 16 vCPUs (AMD EPYC).", "first guesses at the step's saddles with the learned potential PET-MAD and D3(BJ), 3 runs (151 to 161 atoms): 624 to 901 s each on 16 vCPUs (AMD EPYC, Intel Xeon).", "relaxations with a learned potential, and not DFT, 4 runs (138 to 151 atoms): 31 to 71 s each on one shared H100.", "checks of the proposed structures with the learned potential PET-MAD and D3(BJ), 4 runs (151 to 161 atoms): 67 to 1,043 s each on 8 vCPUs (AMD EPYC, Intel Xeon).", "r²SCAN+rVV10 relaxation in our DFT code, with the learned potential PET-MAD choosing the steps, 21 runs (112 to 151 atoms): 32 to 182 s each on 16 vCPUs (AMD EPYC, Intel Xeon).", "r²SCAN+rVV10 single point in our DFT code, with a search for lower electronic states, 21 runs (112 to 151 atoms): 43 to 176 s each on 16 vCPUs (AMD EPYC, Intel Xeon).", "r²SCAN+rVV10 relaxation of a molecule in our DFT code, with the learned potential PET-MAD choosing the steps (49 atoms): 60 s on 16 vCPUs (AMD EPYC).", "r²SCAN+rVV10 single point of a molecule in our DFT code, with a search for lower electronic states (49 atoms): 68 s on 16 vCPUs (AMD EPYC).", "search for the step's paths with the learned potential PET-MAD and D3(BJ), 2 runs (151 atoms): 7,913 to 9,625 s each on 16 vCPUs (AMD EPYC, Intel Xeon).", "searches for saddles and their ends with a learned potential, and not DFT, 6 runs (151 atoms): 31 to 744 s each on one shared H100.", "turning groups about their bonds, with no energies, 2 runs: 3 to 5 s each on 4 vCPUs (AMD EPYC, Intel Xeon).", "r²SCAN+rVV10 relaxation of a molecule in our DFT code, with the learned potential PET-MAD choosing the steps, 3 runs (3 to 13 atoms): 12 to 26 s each on 8 vCPUs (AMD EPYC).", "r²SCAN+rVV10 single point of a molecule in our DFT code, with a search for lower electronic states, 3 runs (3 to 13 atoms): 15 to 39 s each on 8 vCPUs (AMD EPYC).", "r²SCAN+rVV10 search for saddles and their ends in our DFT code, with the learned potential PET-MAD choosing the steps, 2 runs (151 atoms): 13,690 to 14,711 s each on 16 vCPUs (AMD EPYC).", "rev-vdW-DF2 single point of a molecule in our DFT code, with a search for lower electronic states, 2 runs (3 to 13 atoms): 11 to 35 s each on 8 vCPUs (AMD EPYC, Intel Xeon).", "RPBE single point of a molecule in our DFT code, with a search for lower electronic states, 2 runs (3 to 13 atoms): 6 to 21 s each on 8 vCPUs (AMD EPYC, Intel Xeon).", "HSE06-D3(BJ) single point of a molecule in our DFT code, with a search for lower electronic states, 2 runs (3 to 13 atoms): 12 to 49 s each on 8 vCPUs (AMD EPYC, Intel Xeon).", "ωB97M-V single point of a molecule in our DFT code, with a search for lower electronic states, 2 runs (3 to 13 atoms): 34 to 121 s each on 8 vCPUs (AMD EPYC, Intel Xeon).", "rev-vdW-DF2 single point in our DFT code, with a search for lower electronic states, 4 runs (138 to 151 atoms): 62 to 76 s each on 16 vCPUs (AMD EPYC, Intel Xeon).", "RPBE single point in our DFT code, with a search for lower electronic states, 4 runs (138 to 151 atoms): 54 to 132 s each on 16 vCPUs (AMD EPYC, Intel Xeon).", "HSE06-D3(BJ) single point in our DFT code, with a search for lower electronic states, 3 runs (138 to 151 atoms): 13 to 20 s each on one H200.", "ωB97M-V single point in our DFT code, with a search for lower electronic states, 3 runs (138 to 151 atoms): 30 to 35 s each on one H200.", "r²SCAN+rVV10 force constants by finite differences in our DFT code, 4 runs (138 to 151 atoms): 993 to 1,560 s each on 16 vCPUs (AMD EPYC, Intel Xeon).", "r²SCAN+rVV10 force constants by finite differences in our DFT code, 2 runs (3 to 13 atoms): 35 to 338 s each on 8 vCPUs (AMD EPYC, Intel Xeon).", "HSE06-D3(BJ) single point in our DFT code, with a search for lower electronic states (151 atoms): 15 s on one H100.", "ωB97M-V single point in our DFT code, with a search for lower electronic states (151 atoms): 30 s on one H100."]}